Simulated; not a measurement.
{"formula": "Ba2Mg5Ag3", "space_group": "Ibam", "property": "orbital make-up of the electronic states", "method": {"name": "r²SCAN, with Löwdin's projections of the states", "program": "our DFT code", "known_error": "In our tests on 61 crystals, our DFT code and VASP agreed within 0.05 eV on a centre and 1 point on a share nine times in ten, but another choice of orbitals often changes a share by 10 to 60% of itself, and typically moves a centre by 0.1 eV, or by 0.3 for an early metal's d and 0.7 for a metal's p."}, "notes": ["Our DFT code projects the states on free atoms' orbitals, made orthogonal by Löwdin's method, and our own script averages over energy, so counts and shares are approximate.", "A shell's centre is the mean energy of the middle 80% of its filled states, over all its element's atoms, and its marks are the means around their 10% and 90% points. Its count includes its share of the bonds, so a formally empty shell has one too.", "Energies are from the Fermi level, and states are counted down to −12 eV, or −17 for Ba 5p. A shell may have gaps between its marks, so its centre is a mean and needn't be a level. Weight in a distant band can pull a mark far out, and the centre too.", "Densities of states are of both spins, and are converged to about 5%, except beside narrow peaks and in dips. Those at the Fermi level are averaged over about 0.1 eV, so beside a steep edge they take in its tail.", "The empty d shell of Ba is projected on for the shares, and not for the counts.", "The d shell of Ba is wide enough to take in part of the neighbours' states, so its weight at the Fermi level can be too high.", "These states are calculated without spin–orbit coupling, which would split Ba 5p."], "caution": "Some of these results are doubtful; see the notes after them.", "values": {"filled_shells": {"Ba 5p": {"electrons_per_atom": 6.0, "centre_eV": -14.13, "lower_mark_eV": -14.2, "upper_mark_eV": -14.1}, "Ag 4d": {"electrons_per_atom": 9.9, "centre_eV": -5.14, "lower_mark_eV": -5.4, "upper_mark_eV": -4.9}}, "states_at_the_fermi_level_per_eV_per_atom": 0.65, "mean_states_per_eV_per_atom_in_ranges_from_the_fermi_level": {"−1.5 to 0 eV": 0.42, "−0.3 to 0 eV": 0.54, "0 to 0.3 eV": 0.77, "0 to 1.5 eV": 0.6}, "shares_at_the_fermi_level_percent": {"Ba 5d": 37, "Ag 4d": 1, "the rest": 61}, "states_at_the_fermi_level_per_eV_per_atom_of_its_element": {"Ba 5d": 1.22, "Ag 4d": 0.027}}, "structure": {"cell": {"a": 11.335, "b": 14.715, "c": 6.737}, "sites": [["Ba", "8j", 0.2273, 0.3783, 0], ["Mg", "4a", 0, 0, 0.25], ["Mg", "8g", 0, 0.2139, 0.25], ["Mg", "8j", 0.1065, 0.6285, 0], ["Ag", "4b", 0.5, 0, 0.25], ["Ag", "8j", 0.1456, 0.1122, 0]], "relaxed_in": "r²SCAN", "starting_structure": "a calculated one from the Alexandria database"}, "ground_state": {"method": "r²SCAN", "program": "our DFT code", "energy_above_hull_meV_per_atom": 65, "magnetic_order": "none"}, "notes_on_the_results": {"notes": ["Within 1.5 eV of the Fermi level the density of states, per eV and atom and averaged over about 0.1 eV, is highest (0.80) at +0.15 eV. It stays above half of that from −0.72 to +1.38 eV. Within 1.5 eV of the Fermi level it is lowest (0.30) at the upper end of that range.", "The rest of the states lies in shells that aren't named, such as most elements' outer s, or in no orbital, as between the atoms. At the Fermi level it is so large that the named shells are a poor description. Most metals' empty p shells aren't projected on, so their neighbours' counts and shares take in part of that weight."]}, "run_times": {"this_property": ["Our DFT code, r²SCAN single point with density of states, 2 runs (20 atoms, 6×6×6 k-mesh, 12×12×12 k-mesh for the density of states): 95 s to 3.6 min each on 16 vCPUs.", "Of these, the runs added for the analysis of the shells (methods run: r²SCAN) used 25 vCPU-minutes.", "Of these, the runs added for the analysis of the Fermi level (methods run: r²SCAN) used 58 vCPU-minutes.", "A calculation may also rest on runs that weren't added for it."]}}